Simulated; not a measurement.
{"formula": "LaY4As5", "space_group": "C2/m", "property": "orbital make-up of the electronic states", "method": {"name": "r²SCAN+rVV10, with Löwdin's projections of the states", "program": "our DFT code", "known_error": "In our tests on 61 crystals, our DFT code and VASP agreed within 0.05 eV on a centre and 1 point on a share nine times in ten, but another choice of orbitals often changes a share by 10 to 60% of itself, and typically moves a centre by 0.1 eV, or by 0.3 for an early metal's d and 0.7 for a metal's p."}, "notes": ["Our DFT code projects the states on free atoms' orbitals, made orthogonal by Löwdin's method, and our own script averages over energy, so counts and shares are approximate.", "A shell's centre is the mean energy of the middle 80% of its filled states, over all its element's atoms, and its marks are the means around their 10% and 90% points. Its count includes its share of the bonds, so a formally empty shell has one too.", "Energies are from the Fermi level, and states are counted down to −12 eV, or −17 for La 5d, Y 4d, As 4s and As 4p. A shell may have gaps between its marks, so its centre is a mean and needn't be a level. Weight in a distant band can pull a mark far out, and the centre too.", "Densities of states are of both spins, and are converged to about 5%, except beside narrow peaks and in dips. Those at the Fermi level are averaged over about 0.1 eV, so beside a steep edge they take in its tail.", "The rest of the states lies in shells that aren't named, such as most elements' outer s, or in no orbital, as between the atoms. Most metals' empty p shells aren't projected on, so their neighbours' counts and shares take in part of that weight.", "The d shells of La and Y are wide enough to take in part of the neighbours' states, so their weight in the filled states and at the Fermi level can be too high.", "The f shell of La is empty in the free atom, so its count is mixed in from other states, and its weight in the filled states and at the Fermi level depends much on the projection."], "values": {"filled_shells": {"La 5d": {"electrons_per_atom": 2.0, "centre_eV": null, "lower_mark_eV": null, "upper_mark_eV": -1.2}, "La 4f": {"electrons_per_atom": 0.2, "centre_eV": -1.51, "lower_mark_eV": -4.7, "upper_mark_eV": -0.6}, "Y 4d": {"electrons_per_atom": 1.9, "centre_eV": null, "lower_mark_eV": null, "upper_mark_eV": -1.2}, "As 4s": {"electrons_per_atom": 1.5, "centre_eV": -10.15, "lower_mark_eV": -10.6, "upper_mark_eV": -9.6}, "As 4p": {"electrons_per_atom": 4.0, "centre_eV": -2.12, "lower_mark_eV": -3.4, "upper_mark_eV": -1.0}}, "states_at_the_fermi_level_per_eV_per_atom": 0.073, "mean_states_per_eV_per_atom_in_ranges_from_the_fermi_level": {"−1.5 to 0 eV": 0.45, "−0.3 to 0 eV": 0.072, "0 to 0.3 eV": 0.072, "0 to 1.5 eV": 0.18}, "shares_at_the_fermi_level_percent": {"As 4p": 46, "Y 4d": 37, "La 5d": 11, "La 4f": 3, "the rest": 2}, "states_at_the_fermi_level_per_eV_per_atom_of_its_element": {"La 5d": 0.083, "La 4f": 0.021, "Y 4d": 0.068, "As 4s": 0.0, "As 4p": 0.067}}, "structure": {"cell": {"a": 13.79, "b": 4.158, "c": 10.191, "beta": 119.48}, "sites": [["La", "2a", 0, 0, 0], ["Y", "4i", 0.2006, 0, 0.7958], ["Y", "4i", 0.4016, 0, 0.5998], ["As", "2c", 0, 0, 0.5], ["As", "4i", 0.2029, 0, 0.3075], ["As", "4i", 0.395, 0, 0.1044]], "relaxed_in": "r²SCAN+rVV10", "starting_structure": "a calculated one from the Alexandria database"}, "ground_state": {"method": "r²SCAN+rVV10", "program": "our DFT code", "energy_above_hull_meV_per_atom": 14, "magnetic_order": "none"}, "notes_on_the_results": {"notes": ["Part of La 5d lies far down, among the s bands, which pull its lower mark down to −9.2 eV, and can pull its centre too, which comes out at −2.78 eV, so neither is given as a value.", "Part of Y 4d lies far down, among the s bands, which pull its lower mark down to −8.9 eV, and can pull its centre too, which comes out at −2.66 eV, so neither is given as a value.", "Within 1.5 eV of the Fermi level the density of states, per eV and atom and averaged over about 0.1 eV, is highest (1.10) at the lower end of that range. Within 1.5 eV of the Fermi level it is lowest (0.069) at −0.05 eV."]}, "run_times": {"this_property": ["Our DFT code, r²SCAN+rVV10 single point with density of states (10 atoms, 9×9×9 k-mesh, 17×17×17 k-mesh for the density of states): 2.2 min on 16 vCPUs (AMD EPYC)."]}}